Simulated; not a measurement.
{"formula": "RbKHg2As2", "space_group": "P-3m1", "property": "relaxed structure and formation energy", "method": {"name": "r²SCAN+rVV10", "program": "our DFT code"}, "notes": ["A learned potential took the relaxation's first steps, and DFT finished it. No distortion of lower symmetry was looked for, except any that an order of spins or orbitals brings, so the crystal may be unstable against one.", "The values with spin–orbit coupling rest on a further run, with no atom moved. All the others leave it out. In our tests on six compounds, our DFT code and VASP differed by 0.01 eV per atom on average in the coupling's effect on the formation energy.", "The hull is built from a list of measured and predicted phases of these elements, in the same method. Most of those were relaxed by a learned potential and then loosely by DFT, which in a few left the potential's cell as it was.", "Our list of phases has no other structure of this formula, so none was compared."], "caution": "Some of these results are doubtful; see the notes after them.", "values": {"formation_energy_eV_per_atom": -0.449, "energy_above_hull_meV_per_atom": 0, "cohesive_energy_eV_per_atom": 2.01, "band_gap_eV": 0.0, "states_at_fermi_level_per_eV_per_atom": 0.03, "unenhanced_sommerfeld_coefficient_mJ_per_K2_per_mol_of_atoms": 0.08, "density_g_per_cm3": 6.2, "volume_Å3_per_atom": 30.14, "magnetic_order": "none", "formation_energy_with_spin_orbit_eV_per_atom": -0.472, "band_gap_with_spin_orbit_eV": 0.0, "states_at_fermi_level_with_spin_orbit_per_eV_per_atom": 0.016, "dimensions_of_bonding": 3, "is_polar": false, "nearest_neighbours_Å": {"Hg–As": 2.63, "K–Hg": 3.56, "Rb–As": 3.69}, "neighbours": {"Rb": "6 As at 3.69 Å [RbAs₆ octahedron, angles 76 to 104°]", "K": "6 Hg at 3.56 Å and 6 As at 3.59 Å [KAs₆ octahedron, angles 79 to 101°]", "Hg": "3 As at 2.63 Å and 3 K at 3.56 Å [HgAs₃ trigonal plane]", "As": "3 Hg at 2.63 Å, 3 K at 3.59 Å and 3 Rb at 3.69 Å [AsHg₃K₃Rb₃ tricapped trigonal prism]"}, "shortest_distances_of_other_pairs_Å": {"Rb–Hg": 3.73}, "lowest_mixture_of_other_formulas": [{"formula": "KHgAs", "space_group": "P6_3/mmc", "share_of_atoms": 0.5, "formation_energy_eV_per_atom": -0.45, "structure_is_from": "the Materials Project"}, {"formula": "RbHgAs", "space_group": "P6_3/mmc", "share_of_atoms": 0.5, "formation_energy_eV_per_atom": -0.447, "structure_is_by_analogy": true}], "energy_above_that_mixture_meV_per_atom": 0}, "structure": {"cell": {"a": 4.55, "c": 10.084}, "sites": [["Rb", "1a", 0, 0, 0], ["K", "1b", 0, 0, 0.5], ["Hg", "2d", "1/3", "2/3", 0.2624], ["As", "2d", "1/3", "2/3", 0.7424]], "relaxed_in": "r²SCAN+rVV10", "before_relaxation": {"source": "a calculated one from the Open Quantum Materials Database", "space_group": "P-3m1", "cell": {"a": 4.632, "c": 10.52}, "sites": [["Rb", "1a", 0, 0, 0], ["K", "1b", 0, 0, 0.5], ["Hg", "2d", "1/3", "2/3", 0.2612], ["As", "2d", "1/3", "2/3", 0.7424]]}}, "notes_on_the_results": {"notes": ["The states at the Fermi level are averaged over about 0.1 eV. Its bands overlap so little that this average may be what gives it most of them, so they and the Sommerfeld coefficient are only rough.", "Through its 3 As, Hg shares corners with 6 Hg (Hg–As–Hg 120°). That count leaves out Rb and K.", "The formation energy is relative to bcc Rb, bcc K, solid Hg and grey As.", "No lower state came from starting with parallel spins.", "It has no gap, as the valence and conduction bands overlap, by at least 0.05 eV.", "With spin–orbit coupling any gap is at most 0.05 eV.", "Its bands, in r²SCAN+rVV10, touch or overlap only slightly, and that functional can close a real gap."], "on_the_method": {"known_error": "On compounds with a large volume per atom in our tests, it missed measured formation enthalpies by 0.06 eV per atom and volumes by 1.7% on average. Its competing phases and elements may have used any of our builds. Put on one zero, their energies agreed within 0.13 meV per atom in nine of ten, but about one magnetic run in fifty ended in another state."}}, "run_times": {"relaxation_and_ground_state": ["The learned potential PET-MAD, first guess at the structure, which DFT may not use (6 atoms): 19 s on 4 vCPUs (Intel Xeon).", "Our DFT code, r²SCAN+rVV10 single point, 5 runs (6 atoms): from 7 s (243 k-points, light settings) to 11 s (605 k-points) on 4 vCPUs, summing to 46 s.", "Our DFT code, r²SCAN+rVV10 relaxation (6 atoms, 243 k-points, 5 steps): 8 s on 16 vCPUs (Intel Xeon).", "Our DFT code, r²SCAN+rVV10 single point with band energies, 2 runs (6 atoms, 243 k-points): 8 s (bands at 192 k-points) and 10 s (bands at 450 k-points) on 16 vCPUs (AMD EPYC).", "Our DFT code, r²SCAN+rVV10 single point with band energies, 2 runs (6 atoms, 243 k-points): 7 s (bands at 11 k-points) and 8 s (bands at 14 k-points) on 4 vCPUs.", "Our DFT code, r²SCAN+rVV10 single point with density of states (6 atoms, 144 k-points, 1,152-point k-mesh for the density of states): 6 s on 16 vCPUs (AMD EPYC).", "Our DFT code, r²SCAN+rVV10+SOC single point with density of states (6 atoms, 144 k-points, 1,152-point k-mesh for the density of states): 44 s on 16 vCPUs (AMD EPYC).", "Our DFT code, r²SCAN+rVV10+SOC single point with band energies, 2 runs (6 atoms, 144 k-points): 4 s (bands at 10 k-points) and 7 s (with a search for the band edges over many further k-points) on 16 vCPUs (AMD EPYC).", "Together these used 29 vCPU-minutes."]}}